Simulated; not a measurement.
{"formula": "HgCdS2", "space_group": "P3m1", "property": "electric field gradients and quadrupole couplings", "method": {"name": "r²SCAN+rVV10", "program": "dft", "known_error": "These runs use's own PAW data, which differ from the ground state's."}, "notes": ["The gradients are for atoms at rest. Vzz is the tensor's principal value of largest size. A coupling is the size of eQVzz/h, for the isotope's tabulated quadrupole moment Q (Stone, IAEA, INDC(NDS)-0833, 2021). A site's number counts its element's sites in the structure's order.", "Spin–orbit coupling is left out, which can move the gradients at and beside Hg. In our tests it moved some heavy elements' by next to nothing, and Bi's in Bi₂Se₃ by over half.", "We haven't compared a gradient at Hg with measurement, so the known error doesn't cover it.", "The remaining notes are on the crystal's structure and ground state.", "Without spin–orbit coupling, a narrow gap in r²SCAN+rVV10 of a compound of Sb, Te, Hg or Tl can be too wide as well as too narrow."], "values": {"sites": {"Hg": {"Vzz_1e21_V_per_m2": -0.23, "asymmetry": 0.0, "Vzz_axis": "along c (towards a neighbouring S)", "isotope": "201Hg", "quadrupole_coupling_size_MHz": 2.17, "highest_NQR_line_MHz": 1.08}, "Cd": {"Vzz_1e21_V_per_m2": 0.9, "asymmetry": 0.0}, "S1": {"Vzz_1e21_V_per_m2": 2.43, "asymmetry": 0.0, "isotope": "33S", "quadrupole_coupling_size_MHz": 4.07, "highest_NQR_line_MHz": 2.04}, "S2": {"Vzz_1e21_V_per_m2": -2.44, "asymmetry": 0.0, "isotope": "33S", "quadrupole_coupling_size_MHz": 4.09, "highest_NQR_line_MHz": 2.05}}}, "structure": {"cell": {"a": 4.159, "c": 6.765}, "sites": [["Hg", "1a", 0, 0, 0], ["Cd", "1b", "1/3", "2/3", 0.497], ["S", "1a", 0, 0, 0.378], ["S", "1b", "1/3", "2/3", 0.8727]], "relaxed_in": "r²SCAN+rVV10", "starting_structure": "a calculated one, made by putting other elements into a structure from the Materials Project or the Crystallography Open Database and relaxing it with the learned potential PET-OMat"}, "ground_state": {"method": "r²SCAN+rVV10", "program": "dft", "energy_above_hull_meV_per_atom": 25, "magnetic_order": "none"}, "run_times": {"this_property": ["r²SCAN+rVV10 single point with electric field gradients (4 atoms, 450 k-points): 14 s on 4 vCPUs (Intel Xeon)."]}}